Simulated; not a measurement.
{"formula": "YFe2", "space_group": "Fd-3m", "property": "relaxed structure and ground state", "method": {"name": "r²SCAN+D4", "program": "dft", "in_general": "The crystal is relaxed with density functional theory in a plane-wave PAW code, using r²SCAN+D4, with spin. That is r²SCAN, a meta-GGA functional, with the D4 correction for dispersion forces. DFT starts from a learned potential's guess (PET-MAD or PET-OMat) where that lies near the starting structure, and from the starting structure too where the guess goes far. A few collinear magnetic orders are tried wherever a moment survives, and the relaxation keeps the starting symmetry unless such an order lowers it. All this is at 0 K, for perfectly ordered crystals, without zero-point energy, spin–orbit coupling or a Hubbard U. D4 adds an attraction between pairs of atoms, whose strength goes by their elements, their numbers of neighbours and their estimated charges, and a term for triples. For many elements the pairs' strength can change abruptly with the number of neighbours, which put steps of up to 40 meV per atom in the energies of their measured crystals as we scaled the cells. Such steps turned up with Be, Na, Mg, K, Ca, Cr, Mn, Fe, Co, Ni, Rb, Sr, Tc, Ru, Pd, In, Sn, Cs, Ba, Eu, Re, Os, Tl and Pb, though seldom with some of them. Smaller ones, of up to about 7 meV per atom, also turned up with some of the other elements, most often Mo and W.", "caveats": ["In our tests, without D4, r²SCAN made most magnetic metals' net moments too large, a few by over half. A weak moment can be several times too large, and even a large one may not be real.", "r²SCAN puts the magnetic metals Cr, Fe and Co too low in energy beside many of their compounds, so one that has been made can seem unstable, most of all where that element is among its competing phases. In our tests, the formation energies of CoSb, Co₂P, Zr₂Co, HfCo₂, FeGe, FeSi and Cr₃Si lay about 0.1 to 0.2 eV per atom above measured ones, but those of Pt's alloys with Cr or Fe (CrPt₃, FePt, FePt₃ and Fe₃Pt) lay about as far below."]}, "notes": ["r²SCAN puts the magnetic metals Cr, Fe and Co too low in energy beside many of their compounds, so one that has been made can seem unstable, most of all where that element is among its competing phases. In our tests, the formation energies of CoSb, Co₂P, Zr₂Co, HfCo₂, FeGe, FeSi and Cr₃Si lay about 0.1 to 0.2 eV per atom above measured ones, but those of Pt's alloys with Cr or Fe (CrPt₃, FePt, FePt₃ and Fe₃Pt) lay about as far below.", "In our tests, without D4, r²SCAN made most magnetic metals' net moments too large, a few by over half. A weak moment can be several times too large, and even a large one may not be real.", "The dispersion term of r²SCAN+D4 can change abruptly with an atom's number of neighbours. As we scaled measured crystals' cells, this put steps of up to 39 meV per atom in the energies of some with Fe. We didn't check this crystal or its elements' references for such a step. One could make its cell and energy wrong."], "values": {"volume_Å3_per_atom": 16.46, "density_g_per_cm3": 6.75, "formation_energy_eV_per_atom": 0.045, "band_gap_eV": 0.0, "magnetic_order": "ferrimagnetic", "net_spin_moment_μB_per_formula_unit": 3.69, "largest_atomic_spin_moment_μB": 2.57}, "structure": {"origin_choice": 2, "cell": {"a": 7.337}, "sites": [["Y", "8a", 0.125, 0.125, 0.125], ["Fe", "16d", 0.5, 0.5, 0.5]], "relaxed_in": "r²SCAN+D4", "starting_structure": "a calculated one from the Materials Project", "before_relaxation": {"space_group": "Fd-3m", "origin_choice": 2, "cell": {"a": 7.349}, "sites": [["Y", "8a", 0.125, 0.125, 0.125], ["Fe", "16d", 0.5, 0.5, 0.5]]}}, "notes_on_the_results": {"notes": ["Relaxed YFe₂: space group Fd-3m, 6 atoms in the primitive cell, 16.46 Å³ per atom, 6.75 g/cm³", "Neighbours: Y has 12 Fe at 3.04 Å and 4 Y at 3.18 Å. Fe has 6 Fe at 2.59 Å and 6 Y at 3.04 Å [icosahedron].", "Formation energy: 0.045 eV per atom, from hcp Y (space group P6_3/mmc, ferromagnetic in r²SCAN+D4, unlike the real metal; the moments lower it by about 40 meV per atom) and ferromagnetic bcc Fe (space group Im-3m).", "Magnetism: ferrimagnetic, with a net moment of 3.69 μB per formula unit (μ₀M = 0.870 T). The moments within atomic spheres, whose radii are about 0.4 of each atom's shortest bond and so grow with it, are Y −0.56, Fe 2.57 μB.", "This is the lowest state found from seven collinear starts. On the structure relaxed from parallel spins, rougher runs with fewer k-points give the states these energies in meV per Fe, by the share of Fe–Fe pairs that are opposed: parallel on Fe with Y opposed, 0; 1/4 at 2.59 Å and half at 4.49 Å, +122; 1/3 at 2.59 Å and 2/3 at 4.49 Å, +161; 2/3 at 2.59 Å and 1/3 at 4.49 Å, +302. With each relaxed and with the full k-points, the best other state whose large spins aren't parallel lies 84 meV per Fe higher. The list leaves out further states, from +323 up.", "Band gap (r²SCAN+D4): none, so it is a metal. The density of states at the Fermi level, averaged over about 0.1 eV, is 1.09 per eV per atom. Its spin polarisation is 74%, in favour of the minority spin."]}, "run_times": {"this_calculation": ["r²SCAN+D4 single point, 2 runs (6 atoms, spin-polarised): 4 s (5×5×5 k-mesh) and 7 s (7×7×7 k-mesh, light settings) on 4 vCPUs (AMD EPYC).", "r²SCAN+D4 relaxation (6 atoms, 432 k-points, spin-polarised, 5 steps): 8 s on 4 vCPUs (AMD EPYC).", "r²SCAN+D4 relaxation, 2 runs (12 atoms, spin-polarised): 40 s (196 k-points, 7 steps) and 43 s (245 k-points, 6 steps) on 16 vCPUs (Intel Xeon).", "r²SCAN+D4 single point, 9 runs: from 5 s (6 atoms, 7×7×7 k-mesh, light settings) to 31 s (12 atoms, 256 k-points, spin-polarised, light settings) on 4 vCPUs, summing to 2.3 min.", "r²SCAN+D4 single point (12 atoms, 500 k-points, spin-polarised): 32 s on 16 vCPUs (Intel Xeon).", "r²SCAN+D4 single point with band energies (6 atoms, 1,024 k-points, bands at 96 k-points, spin-polarised): 20 s on 4 vCPUs (Intel Xeon).", "Together these used 42 vCPU-minutes."]}}